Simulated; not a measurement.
{"formula": "RbK2PdF5", "space_group": "P4/mbm", "property": "band gap under pressure", "method": {"name": "r²SCAN, from cells of slightly less and more volume with the shape and atoms relaxed, at 0 K", "program": "dft", "known_error": "In our tests of r²SCAN on nine mostly stiff crystals without moments, the gap's dE/d ln V was on average 1.0 eV from the measured one and its dE/dP 7 meV per GPa, though a soft crystal's error per GPa can be many times that."}, "notes": ["The remaining notes are on the crystal's structure and ground state.", "In our tests on compounds of Rh, Ir, Pd, Pt or Au with oxygen or a halogen, the gap in r²SCAN was typically 30 to 50% narrower than HSE06's, which may itself be too wide."], "caution": "Some of these results are doubtful; see the notes after them.", "values": {"gap_slope_with_pressure_meV_per_GPa": 17.5, "gap_slope_with_log_volume_eV": -0.54, "least_direct_gap_slope_with_log_volume_eV": -0.58, "hydrostatic_bulk_modulus_GPa": 30.9}, "structure": {"cell": {"a": 7.154, "c": 6.215}, "sites": [["Rb", "2a", 0, 0, 0], ["K", "4h", 0.1725, 0.6725, 0.5], ["Pd", "2d", 0, 0.5, 0], ["F", "2b", 0, 0, 0.5], ["F", "8k", 0.363, 0.863, 0.2224]], "relaxed_in": "r²SCAN", "starting_structure": "a calculated one from the Materials Project"}, "ground_state": {"method": "r²SCAN", "program": "dft", "energy_above_hull_meV_per_atom": 0, "band_gap_eV": 2.79, "magnetic_order": "none"}, "notes_on_the_results": {"notes": ["With 2% less and more volume (steps of 0.02 in ln V), and the shape and atoms relaxed, the pressure changes by +0.65 and −0.58 GPa, which is a bulk modulus of 30.9 GPa. Each 1% of volume changes a by 0.41% and c by 0.19%.", "The r²SCAN gap changes by +11 meV when squeezed and by −10 meV when stretched, so dE/d ln V is −0.54 eV and dE/dP is 17.5 meV per GPa.", "The least direct gap changes by +12 meV when squeezed and by −11 meV when stretched, so its dE/d ln V is −0.58 eV and its dE/dP is 18.6 meV per GPa.", "A slope of under 1 eV in the volume is within the method's error, so even its sign is unsure."]}, "run_times": {"this_property": ["r²SCAN relaxation in a fixed cell, 5 runs (18 atoms, 128 k-points): from 7 s (1 step) to 21 s (4 steps) on 16 vCPUs (AMD EPYC), summing to 66 s.", "r²SCAN single point with band energies, 3 runs (18 atoms, 36 k-points, bands at 31 k-points): 17 to 20 s each on 4 vCPUs (AMD EPYC), summing to 55 s.", "Together these used 21 vCPU-minutes."]}}